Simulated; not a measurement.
{"formula": "HfZrCTe", "space_group": "R3m", "property": "plasma frequency and Fermi velocity", "method": {"name": "r²SCAN", "program": "The DFT code and BoltzTraP2 26.3.1", "known_error": "In our tests on 28 metals, its plasma frequencies missed the measured ones by 13% in the median and were mostly too high, most of all in the magnets Fe and FeSn, at 1.7 and 2.6 times the measured."}, "notes": ["BoltzTraP2 interpolated the bands from 826 irreducible k-points. The sums over the Fermi surface are at 300 K, without spin–orbit coupling. The plasma frequency is Drude's, unscreened. All electrons are taken to have one mean free path λ, which isn't calculated. Correlations that make electrons heavier are left out."], "values": {"plasma_frequency_eV": 2.57, "rms_fermi_velocity_1e5_m_per_s": 5.18, "resistivity_times_mean_free_path_1e-16_ohm_m2": 39.8, "lowest_plasma_frequency_eV": 2.12, "highest_plasma_frequency_eV": 2.77, "resistivity_times_mean_free_path_along_best_axis_1e-16_ohm_m2": 34.5, "resistivity_times_mean_free_path_along_worst_axis_1e-16_ohm_m2": 57.1}, "structure": {"cell": {"a": 3.528, "c": 19.898}, "sites": [["Hf", "3a", 0, 0, 0], ["Zr", "3a", 0, 0, 0.2149], ["C", "3a", 0, 0, 0.6135], ["Te", "3a", 0, 0, 0.4412]], "relaxed_in": "r²SCAN", "starting_structure": "a calculated one from the Alexandria database"}, "ground_state": {"method": "r²SCAN", "program": "dft", "energy_above_hull_meV_per_atom": 75, "magnetic_order": "none"}, "notes_on_the_results": {"notes": ["The plasma frequency is 2.77 eV in the ab plane and 2.12 along c, with a root mean square of 2.57. On their own k-mesh, these sums have 0.17 states per eV and atom at the Fermi level.", "The resistivity times λ is 34.5 × 10⁻¹⁶ Ω m² in the ab plane and 57.1 along c, with a harmonic mean of 39.8."]}, "run_times": {"this_property": ["r²SCAN single point with band energies, 4 runs (4 atoms, 722 k-points): from 20 s (bands at 132 k-points) to 45 s (bands at 319 k-points) on 4 vCPUs (Intel Xeon), summing to 2.2 min.", "r²SCAN single point with band energies (4 atoms, 722 k-points, bands at 826 k-points): 17 s on 16 vCPUs (Intel Xeon).", "BoltzTraP2, band interpolation and Boltzmann transport, 3 runs (4 atoms, 2 bands): from 5 s (826 irreducible k-points) to 6 s (319 irreducible k-points) on 4 vCPUs (AMD EPYC), summing to 17 s.", "Together these used 15 vCPU-minutes."]}}